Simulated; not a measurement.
{"formula": "Bi2Cu(SeO3)4", "space_group": "P2_1/c", "property": "Bader charges", "method": {"name": "r²SCAN+U (U = 3 eV on Cu), with Bader's analysis of the density", "program": "our DFT code", "known_error": "In our tests on over 100 crystals, our DFT code's and VASP's mean charges of an element differed by 0.01 e in the median, and by about 0.3 e at most, in perchlorates, where our DFT code's match a calculation with all the electrons."}, "notes": ["A Bader charge is not an oxidation state: in a salt it's usually smaller, and in an alloy it also counts how the atoms share the space.", "Our own script averages the atoms' charges, and gives any maximum of the density on a bond between two like atoms of a non-metal or metalloid to those atoms.", "The values leave out spin–orbit coupling.", "The remaining notes are on the crystal's structure and ground state.", "In our tests on ten oxides and oxychlorides of divalent Cu, the gap in r²SCAN with a U missed measured ones by 0.4 eV on average, and was from 1.0 too narrow to 0.4 too wide.", "r²SCAN+U can choose the wrong magnetic order, or give one to a crystal that really has none.", "Where Cu is beyond divalent, the gap and the moments can be false: r²SCAN with a U gave both to LaCuO₃, whose films are paramagnetic metals (Wang et al., arXiv:2504.07369, 2025)."], "caution": "The crystal's structure or ground state is in some doubt; see the notes after the results.", "values": {"mean_charges_e": {"Bi": 2.12, "Cu": 1.24, "Se": 2.07, "O": -1.15}, "mean_basin_volumes_Å3": {"Bi": 17.2, "Cu": 13.1, "Se": 17.9, "O": 14.5}}, "structure": {"cell": {"a": 10.614, "b": 7.293, "c": 8.171, "beta": 110.84}, "sites": [["Bi", "4e", 0.4016, 0.1193, 0.2517], ["Cu", "2a", 0, 0, 0], ["Se", "4e", 0.1317, 0.1662, 0.3863], ["Se", "4e", 0.3091, 0.6716, 0.3575], ["O", "4e", 0.0475, 0.1325, 0.8271], ["O", "4e", 0.1477, 0.1121, 0.1876], ["O", "4e", 0.2963, 0.2251, 0.4788], ["O", "4e", 0.3144, 0.6152, 0.562], ["O", "4e", 0.4079, 0.5157, 0.3062], ["O", "4e", 0.4193, 0.6442, 0.9171]], "relaxed_in": "r²SCAN+U (U = 3 eV on Cu)", "starting_structure": "a calculated one from the Materials Project"}, "ground_state": {"method": "r²SCAN+U", "program": "our DFT code", "energy_above_hull_meV_per_atom": 0, "magnetic_order": "ferromagnetic", "kind_of_order_is_decided_in_this_method": false}, "notes_on_the_results": {"notes": ["The remaining notes are on the crystal's structure and ground state.", "The magnetic order is undecided, since the lowest states are too close to rank with confidence."]}, "run_times": {"this_property": ["Our DFT code, r²SCAN+U single point with Bader charges (38 atoms, 72 k-points, spin-polarised): 1.9 min on 16 vCPUs (AMD EPYC)."]}}